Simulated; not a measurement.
{"formula": "Cs4Ca3H10", "space_group": "I4/mmm", "property": "electric field gradients and quadrupole couplings", "method": {"name": "r²SCAN", "program": "dft", "known_error": "In our tests on 74 crystals, 83 quadrupole couplings of various elements lay typically 10% from the measured ones, and within 25% four times in five, though small ones can be far off."}, "notes": ["The gradients are for atoms at rest. Vzz is the tensor's principal value of largest size. A coupling is the size of eQVzz/h, for the isotope's tabulated quadrupole moment Q (Stone, IAEA, INDC(NDS)-0833, 2021). A site's number counts its element's sites in the structure's order.", "Our tests had no ²H.", "The remaining notes are on the crystal's structure and ground state.", "The gap in r²SCAN is typically 20 to 30% too narrow, by our tests."], "structure": {"cell": {"a": 4.598, "c": 33.935}, "sites": [["Cs", "4e", 0, 0, 0.2966], ["Cs", "4e", 0, 0, 0.4321], ["Ca", "2a", 0, 0, 0], ["Ca", "4e", 0, 0, 0.136], ["H", "4c", 0, 0.5, 0], ["H", "4e", 0, 0, 0.0678], ["H", "4e", 0, 0, 0.2034], ["H", "8g", 0, 0.5, 0.1362]], "relaxed_in": "r²SCAN", "starting_structure": "a calculated one from the Alexandria database"}, "values": {"sites": {"Cs1": {"Vzz_1e21_V_per_m2": -0.34, "asymmetry": 0.0, "isotope": "133Cs", "quadrupole_coupling_size_MHz": 0.029, "highest_NQR_line_MHz": 0.006}, "Cs2": {"Vzz_1e21_V_per_m2": 0.103, "asymmetry": 0.0, "isotope": "133Cs", "quadrupole_coupling_size_MHz": 0.0085, "highest_NQR_line_MHz": 0.0018}, "Ca1": {"Vzz_1e21_V_per_m2": 0.0}, "Ca2": {"Vzz_1e21_V_per_m2": -0.49, "asymmetry": 0.0, "Vzz_axis": "along c (towards a neighbouring H)", "isotope": "43Ca", "quadrupole_coupling_size_MHz": 0.486, "highest_NQR_line_MHz": 0.104}, "H1": {"Vzz_1e21_V_per_m2": 0.37, "asymmetry": 0.0, "isotope": "2H", "quadrupole_coupling_size_MHz": 0.025, "highest_NQR_line_MHz": 0.019}, "H2": {"Vzz_1e21_V_per_m2": 0.36, "asymmetry": 0.0, "isotope": "2H", "quadrupole_coupling_size_MHz": 0.025, "highest_NQR_line_MHz": 0.018}, "H3": {"Vzz_1e21_V_per_m2": 0.19, "asymmetry": 0.0, "isotope": "2H", "quadrupole_coupling_size_MHz": 0.013, "highest_NQR_line_MHz": 0.01}, "H4": {"Vzz_1e21_V_per_m2": 0.36, "asymmetry": 0.01, "isotope": "2H", "quadrupole_coupling_size_MHz": 0.025, "highest_NQR_line_MHz": 0.019}}}, "ground_state": {"method": "r²SCAN", "program": "dft", "energy_above_hull_meV_per_atom": 4, "magnetic_order": "none"}, "notes_on_the_results": {"notes": ["At Ca1, Vzz is under 0.005 in size, and is counted as zero."]}, "run_times": {"this_property": ["r²SCAN single point with electric field gradients (17 atoms, 128 k-points): 12 s on 4 vCPUs (AMD EPYC)."]}}